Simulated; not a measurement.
{"formula": "WMo2", "space_group": "Cmmm", "property": "electric field gradients and quadrupole couplings", "method": {"name": "r²SCAN", "program": "dft", "known_error": "In our tests on 74 crystals, 83 quadrupole couplings of various elements lay typically 10% from the measured ones, and within 25% four times in five, though small ones can be far off."}, "notes": ["Spin–orbit coupling is left out, which can move the gradients at and beside W. In our tests it moved some heavy elements' by next to nothing, and Bi's in Bi₂Se₃ by over half."], "caution": "Some of these results are doubtful; see the notes after them.", "structure": {"cell": {"a": 4.465, "b": 13.39, "c": 3.156}, "sites": [["W", "4i", 0, 0.3333, 0], ["Mo", "2a", 0, 0, 0], ["Mo", "2c", 0.5, 0, 0.5], ["Mo", "4j", 0, 0.1665, 0.5]], "relaxed_in": "r²SCAN", "starting_structure": "a calculated one from the Alexandria database"}, "values": {"sites": null}, "ground_state": {"method": "r²SCAN", "program": "dft", "energy_above_hull_meV_per_atom": 2, "magnetic_order": "none"}, "notes_on_the_results": {"notes": ["The gradients are for atoms at rest. Vzz is the tensor's principal value of largest size, in 10²¹ V/m², and η its asymmetry. C_Q is the size of eQVzz/h, for ⁹⁵Mo, which has spin 5/2 and Q = −22 mb (Stone, IAEA, INDC(NDS)-0833, 2021). A site's number counts its element's sites in the structure's order. None is given as a value, since a gradient at Mo didn't settle.", "The gradient at Mo1 didn't settle, since its Vzz of about −0.35 changes by 0.14 on a coarser mesh of k-points.", "At Mo2, Vzz = +1.43 along a and η = 0.83, so ⁹⁵Mo has C_Q = 0.762 MHz and its highest NQR line at 0.207 MHz. A coarser mesh of k-points changes it by 7%.", "At Mo3, Vzz = −0.73 along a and η = 0.92, so ⁹⁵Mo has C_Q = 0.386 MHz and its highest NQR line at 0.103 MHz. A coarser mesh of k-points changes it by 17%.", "By Löwdin's projections, Mo2's d orbitals hold 5.27 electrons, and dxy + dx²−y² − (dxz + dyz)/2 − dz² is +0.03, with z along the axis of Vzz; Mo3's d orbitals hold 5.30 electrons, and dxy + dx²−y² − (dxz + dyz)/2 − dz² is −0.02, with z along the axis of Vzz. These counts move charge from anions to cations, so they compare only between sites with like neighbours, and to about 0.03 electron. A positive imbalance makes Vzz more positive, but uneven p orbitals, which aren't counted, often outweigh it.", "Vzz at other sites: W +0.40. Vzz at W is unsure, since it changes much with the k-points.", "At another element's site that isn't called unsure, a coarser mesh of k-points may change the gradient by up to a quarter, or by 0.04 × 10²¹ V/m² where it is small."]}, "run_times": {"this_property": ["r²SCAN single point with electric field gradients (6 atoms, 3,888 k-points): 16 s on 16 vCPUs (Intel Xeon).", "r²SCAN single point with electric field gradients (6 atoms, 1,920 k-points): 50 s on 4 vCPUs (Intel Xeon).", "r²SCAN single point (6 atoms, 936 k-points): 30 s on 4 vCPUs (Intel Xeon).", "Together these used 9.6 vCPU-minutes."]}}